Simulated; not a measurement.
{"formula": "In3SnO6", "space_group": "R-3", "property": "plasma frequency and Fermi velocity", "method": {"name": "r²SCAN", "program": "The DFT code and BoltzTraP2 26.3.1", "known_error": "In our tests on 28 metals, its plasma frequencies missed the measured ones by 13% in the median and were mostly too high, most of all in the magnets Fe and FeSn, at 1.7 and 2.6 times the measured."}, "notes": ["BoltzTraP2 interpolated the bands from 148 irreducible k-points. The sums over the Fermi surface are at 300 K, without spin–orbit coupling. The plasma frequency is Drude's, unscreened. All electrons are taken to have one mean free path λ, which isn't calculated. Correlations that make electrons heavier are left out."], "structure": {"cell": {"a": 9.21, "c": 11.027}, "sites": [["In", "18f", 0.0396, 0.2645, 0.2116], ["Sn", "3a", 0, 0, 0], ["Sn", "3b", 0, 0, 0.5], ["O", "18f", 0.0256, 0.1854, 0.8778], ["O", "18f", 0.0274, 0.2102, 0.404]], "relaxed_in": "r²SCAN", "starting_structure": "a calculated one from the Alexandria database"}, "values": {"plasma_frequency_eV": 3.58, "rms_fermi_velocity_1e5_m_per_s": 8.89, "resistivity_times_mean_free_path_1e-16_ohm_m2": 34.8, "lowest_plasma_frequency_eV": 3.51, "highest_plasma_frequency_eV": 3.62, "resistivity_times_mean_free_path_along_best_axis_1e-16_ohm_m2": 34.2, "resistivity_times_mean_free_path_along_worst_axis_1e-16_ohm_m2": 36.1}, "ground_state": {"method": "r²SCAN", "program": "dft", "energy_above_hull_meV_per_atom": 107, "magnetic_order": "none"}, "notes_on_the_results": {"notes": ["The plasma frequency is 3.62 eV in the ab plane and 3.51 along c, with a root mean square of 3.58.", "The resistivity times λ is 34.2 × 10⁻¹⁶ Ω m² in the ab plane and 36.1 along c, with a harmonic mean of 34.8."]}, "run_times": {"this_property": ["r²SCAN single point with band energies, 3 runs (20 atoms, 196 k-points): from 12 s (bands at 46 k-points) to 26 s (bands at 320 k-points) on 16 vCPUs (AMD EPYC), summing to 56 s.", "BoltzTraP2, band interpolation and Boltzmann transport, 2 runs (20 atoms): 4 s (3 bands, 148 irreducible k-points) and 5 s (2 bands, 46 irreducible k-points) on 4 vCPUs (AMD EPYC).", "Together these used 16 vCPU-minutes."]}}